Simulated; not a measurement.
{"formula": "MgPd4Ag4", "space_group": "I4/mmm", "property": "orbital make-up of the electronic states", "method": {"name": "r²SCAN, with Löwdin's projections of the states", "program": "our DFT code", "known_error": "In our tests on 61 crystals, our DFT code and VASP agreed within 0.05 eV on a centre and 1 point on a share nine times in ten, but another choice of orbitals often changes a share by 10 to 60% of itself, and typically moves a centre by 0.1 eV, or by 0.3 for an early metal's d and 0.7 for a metal's p."}, "notes": ["Our DFT code projects the states on free atoms' orbitals, made orthogonal by Löwdin's method, and our own script averages over energy, so counts and shares are approximate.", "A shell's centre is the mean energy of the middle 80% of its filled states, over all its element's atoms, and its marks are the means around their 10% and 90% points. Its count includes its share of the bonds, so a formally empty shell has one too.", "Energies are from the Fermi level, and states are counted down to −12 eV. A shell may have gaps between its marks, so its centre is a mean and needn't be a level. Weight in a distant band can pull a mark far out, and the centre too.", "Densities of states are of both spins, and are converged to about 5%, except beside narrow peaks and in dips. Those at the Fermi level are averaged over about 0.1 eV, so beside a steep edge they take in its tail."], "caution": "Some of these results are doubtful; see the notes after them.", "structure": {"cell": {"a": 8.403, "c": 4.086}, "sites": [["Mg", "2a", 0, 0, 0], ["Pd", "8i", 0.3332, 0, 0], ["Ag", "8h", 0.3323, 0.3323, 0]], "relaxed_in": "r²SCAN", "starting_structure": "a calculated one from the Alexandria database"}, "values": {"filled_shells": {"Pd 4d": {"electrons_per_atom": 9.5, "centre_eV": -2.18, "lower_mark_eV": -4.4, "upper_mark_eV": -0.8}, "Ag 4d": {"electrons_per_atom": 9.9, "centre_eV": -4.68, "lower_mark_eV": -5.7, "upper_mark_eV": -2.8}}, "states_at_the_fermi_level_per_eV_per_atom": 0.3, "mean_states_per_eV_per_atom_in_ranges_from_the_fermi_level": {"−1.5 to 0 eV": 1.1, "−0.3 to 0 eV": 0.32, "0 to 0.3 eV": 0.3, "0 to 1.5 eV": 0.27}, "shares_at_the_fermi_level_percent": {"Pd 4d": 39, "Ag 4d": 7, "the rest": 53}, "states_at_the_fermi_level_per_eV_per_atom_of_its_element": {"Pd 4d": 0.27, "Ag 4d": 0.048}}, "ground_state": {"method": "r²SCAN", "program": "our DFT code", "energy_above_hull_meV_per_atom": 55, "magnetic_order": "none"}, "notes_on_the_results": {"notes": ["Within 1.5 eV of the Fermi level the density of states, per eV and atom and averaged over about 0.1 eV, is highest (1.77) at the lower end of that range. Within 1.5 eV of the Fermi level it is lowest (0.23) at +1.10 eV.", "The rest of the states lies in shells that aren't named, such as most elements' outer s, or in no orbital, as between the atoms. At the Fermi level it is so large that the named shells are a poor description. Most metals' empty p shells aren't projected on, so their neighbours' counts and shares take in part of that weight."]}, "run_times": {"this_property": ["Our DFT code, r²SCAN single point with density of states (9 atoms, 10×10×10 k-mesh, 18×18×18 k-mesh for the density of states): 36 s on 16 vCPUs (AMD EPYC)."]}}